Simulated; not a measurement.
{"formula": "HgIn2S4", "space_group": "Fd-3m", "property": "relaxed structure and ground state", "method": {"name": "B3LYP", "program": "dft", "in_general": "The crystal is relaxed with density functional theory in a plane-wave PAW code, using B3LYP, a hybrid functional that was fitted to molecules, with a fifth of exact exchange, with spin. DFT starts from a learned potential's guess (PET-MAD or PET-OMat) where that lies near the starting structure, and from the starting structure too where the guess goes far. A few collinear magnetic orders are tried wherever a moment survives, and the relaxation keeps the starting symmetry unless such an order lowers it. All this is at 0 K, for perfectly ordered crystals, without zero-point energy, spin–orbit coupling, a Hubbard U or long-range dispersion forces. Here r²SCAN relaxes each crystal first and searches its magnetic orders. B3LYP then relaxes it again on a coarser k-mesh, and its energy is corrected to the usual mesh by the change that r²SCAN shows between the two. In HSE06, where we tested it, that leaves an error of about 2 meV per atom in an insulator, and up to 20 in a metal. Where both functionals give a crystal no moments and a gap of over 0.15 eV, and r²SCAN shows that the coarser mesh displaces its structure, that is corrected in the same way."}, "values": {"volume_Å3_per_atom": 24.46, "density_g_per_cm3": 5.42, "formation_energy_eV_per_atom": -0.522, "band_gap_eV": 1.35, "least_direct_gap_eV": 1.58, "magnetic_order": "none"}, "structure": {"origin_choice": 2, "cell": {"a": 11.106}, "sites": [["Hg", "8a", 0.125, 0.125, 0.125], ["In", "16d", 0.5, 0.5, 0.5], ["S", "32e", 0.2608, 0.2608, 0.2608]], "relaxed_in": "B3LYP", "starting_structure": "a measured one from the Crystallography Open Database", "before_relaxation": {"space_group": "Fd-3m", "origin_choice": 2, "cell": {"a": 10.812}, "sites": [["Hg", "8a", 0.125, 0.125, 0.125], ["In", "16d", 0.5, 0.5, 0.5], ["S", "32e", 0.263, 0.263, 0.263]]}}, "measured": ["Measured at an unlisted temperature: a = 10.812 Å (Hahn and Klingler, Zeitschrift für anorganische und allgemeine Chemie, 1950; COD 9012324). The relaxed volume is 8.4% larger. In the measured cell, the relaxed fractional coordinates put every atom within 0.05 Å of its measured place."], "notes_on_the_results": {"notes": ["Relaxed HgIn₂S₄: space group Fd-3m, 14 atoms in the primitive cell, 24.46 Å³ per atom, 5.42 g/cm³", "Neighbours: Hg has 4 S at 2.61 Å [HgS₄ tetrahedron]. In has 6 S at 2.66 Å [InS₆ octahedron, angles 85 to 95°]. S has 1 Hg at 2.61 Å and 3 In at 2.66 Å. The shortest In–In distance is 3.93 Å.", "Formation energy: −0.522 eV per atom, from solid Hg (space group R-3m), tetragonal In (space group I4/mmm) and orthorhombic S₈ (space group Fddd).", "Magnetism: no moments.", "r²SCAN had relaxed the crystal to 23.40 Å³ per atom.", "Band gap (B3LYP): 1.35 eV, indirect, from a point near k = (0.57, 0.57, 0) to Γ. The least direct gap is 1.58 eV, at Γ. On this structure r²SCAN's gap is 0.70 eV, and its least direct gap is 0.92 eV. Here k is in the reciprocal axes of the conventional cell."]}, "run_times": {"this_calculation": ["r²SCAN single point, 5 runs (14 atoms): from 8 s (3×3×3 k-mesh) to 12 s (128 k-points) on 4 vCPUs (Intel Xeon), summing to 49 s.", "r²SCAN relaxation (14 atoms, 4×4×4 k-mesh, 4 steps): 13 s on 4 vCPUs (Intel Xeon).", "B3LYP relaxation (14 atoms, 3×3×3 k-mesh, 4 steps): 54 s on 16 vCPUs (AMD EPYC).", "r²SCAN single point with band energies, 2 runs (14 atoms, 4×4×4 k-mesh): 15 s (bands at 9 k-points) and 20 s (bands at 33 k-points) on 4 vCPUs (Intel Xeon).", "B3LYP single point (14 atoms, 4×4×4 k-mesh): 31 s on 16 vCPUs (Intel Xeon).", "B3LYP single point with band energies (14 atoms, 4×4×4 k-mesh, bands at 1 k-point): 42 s on 16 vCPUs (Intel Xeon).", "Together these used 40 vCPU-minutes."]}}